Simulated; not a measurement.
{"formula": "CsLi6IrO6", "space_group": "R-3m", "property": "band gap", "method": {"name": "HSE06, without phonons or spin–orbit coupling", "program": "dft", "known_error": "In our one test on a magnet of a 4d or 5d metal HSE06's gap was about 2 eV wider than the measured one, and in 44 magnetic insulators of 3d metals it missed by 0.7 eV on average."}, "notes": ["Whether the gap is direct is judged in the zone of the magnetic cell, which is twice as large as the crystal's primitive cell and folds its bands.", "Spin–orbit coupling, which is left out, may change this gap.", "The remaining notes are on the crystal's structure and ground state.", "The magnetic orders were compared without spin–orbit coupling, which is strong on Ir, and can change which is lowest.", "r²SCAN can choose the wrong magnetic order, or give one to a crystal that really has none."], "caution": "Some of these results are doubtful; see the notes after them.", "values": {"band_gap_eV": 1.66, "gap_type": "direct", "least_direct_gap_eV": 1.66, "band_gap_with_spin_orbit_eV": null}, "structure": {"cell": {"a": 8.298, "c": 7.275}, "sites": [["Cs", "3a", 0, 0, 0], ["Li", "18g", 0.3377, 0, 0.5], ["Ir", "3b", 0, 0, 0.5], ["O", "18h", 0.1172, 0.8828, 0.6513]], "relaxed_in": "r²SCAN", "starting_structure": "a calculated one, made by putting other elements into a structure from the Materials Project or the Crystallography Open Database and relaxing it with the learned potential PET-OMat"}, "ground_state": {"method": "r²SCAN", "program": "dft", "energy_above_hull_meV_per_atom": 30, "band_gap_eV": 0.37, "band_gap_with_spin_orbit_eV": 0.38, "magnetic_order": "antiferromagnetic", "kind_of_order_is_decided_in_this_method": false}, "notes_on_the_results": {"notes": ["HSE06 can hold up moments and open a false gap in a compound of a 4d or 5d metal that is really a metal, as many ruthenates and molybdates are.", "HSE06 with spin–orbit coupling isn't set up here for magnets. The change that the coupling makes in r²SCAN would leave a gap of 1.67 eV, but what it does to this partly filled shell there needn't hold in HSE06.", "The remaining notes are on the crystal's structure and ground state.", "The magnetic order is undecided, since the lowest states are too close to rank with confidence.", "A distortion to a lower symmetry strains the crystal by up to 1.2% and shifts atoms by up to 0.03 Å, which is averaged out in the structure that is given.", "By the formula's charges, its Ir has four 5d electrons, and in an octahedron spin–orbit coupling usually leaves such an ion with no moment (J = 0). So the real crystal may well have no moments on Ir, and no order of them. In our tests K₂OsBr₆ and Ba₂YIrO₆ kept their moments even with the coupling, though both are really non-magnetic (Warzanowski et al., doi:10.1103/PhysRevB.108.125120, 2023; and Hammerath et al., arXiv:1707.06027, 2017)."]}, "run_times": {"this_property": ["HSE06 single point with band energies (28 atoms, 32 k-points, bands at 8 k-points, spin-polarised): 60 s on 16 vCPUs (AMD EPYC)."]}}